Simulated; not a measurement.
{"formula": "Cs2Li2P2S6", "space_group": "C2/m", "property": "effective masses", "method": {"name": "r²SCAN+rVV10 without spin–orbit coupling or phonons, as the bare bands' conductivity masses, averaged over each edge's carriers at 300 K", "program": "The DFT code and BoltzTraP2 26.3.1", "known_error": "In our tests against HSE06 with spin–orbit coupling, r²SCAN's mean masses were 8% off for the electrons of 12 semiconductors and 13% off for the holes of nine, which were mostly too light."}, "notes": ["A carrier's mass is the harmonic mean over directions.", "The distance to the next band is the least at one k-point, among the states within 0.1 eV of the edge.", "Coordinates of k are in the reciprocal axes of the conventional cell.", "The remaining notes are on the crystal's structure and ground state.", "The gap in r²SCAN+rVV10 is typically 20 to 30% too narrow, by our tests."], "structure": {"cell": {"a": 12.69, "b": 7.207, "c": 7.14, "beta": 99.03}, "sites": [["Cs", "4i", 0.1664, 0, 0.736], ["Li", "4g", 0, 0.3087, 0], ["P", "4i", 0.4816, 0, 0.6502], ["S", "4i", 0.3777, 0, 0.1671], ["S", "8j", 0.0975, 0.2607, 0.3172]], "relaxed_in": "r²SCAN+rVV10", "starting_structure": "a calculated one from the Alexandria database"}, "values": {"electron_mass_mₑ": 0.75, "electron_masses_by_direction_mₑ": {"along b": 0.4, "along c": 0.82, "normal to the bc plane": 3.9}, "electron_density_of_states_mass_mₑ": 1.5, "effective_density_of_conduction_states_at_300_K_per_cm3": 4.5e+19, "conduction_bottom_at": "near k = (0.62, 0, −0.5)", "distance_to_the_next_conduction_band_eV": 0.49, "hole_mass_mₑ": 1.7, "hole_masses_by_direction_mₑ": {"along b": 0.8, "at 2° from c": 2.4, "at 2° from the normal to the bc plane": 13}, "hole_density_of_states_mass_mₑ": 3.3, "effective_density_of_valence_states_at_300_K_per_cm3": 1.5e+20, "valence_top_at": "near k = (0.41, 0, 0.07)", "distance_to_the_next_valence_band_eV": 0.19}, "ground_state": {"method": "r²SCAN+rVV10", "program": "dft", "energy_above_hull_meV_per_atom": 35, "magnetic_order": "none"}, "run_times": {"this_property": ["r²SCAN+rVV10 single point with band energies, 6 runs (12 atoms, 36 k-points): from 3 s (bands at 55 k-points) to 14 s (bands at 320 k-points) on 16 vCPUs, summing to 51 s.", "r²SCAN+rVV10 single point with band energies (12 atoms, 36 k-points, bands at 2 k-points): 9 s on 4 vCPUs (Intel Xeon).", "BoltzTraP2, band interpolation and Boltzmann transport (12 atoms, 5 bands, 588 irreducible k-points): 15 s on 4 vCPUs (AMD EPYC).", "Together these used 15 vCPU-minutes."]}}